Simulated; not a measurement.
{"formula": "LaPdGa5", "space_group": "P4/mmm", "property": "orbital make-up of the electronic states", "method": {"name": "r²SCAN, with Löwdin's projections of the states", "program": "our DFT code", "known_error": "In our tests on 61 crystals, our DFT code and VASP agreed within 0.05 eV on a centre and 1 point on a share nine times in ten, but another choice of orbitals often changes a share by 10 to 60% of itself, and typically moves a centre by 0.1 eV, or by 0.3 for an early metal's d and 0.7 for a metal's p."}, "notes": ["Our DFT code projects the states on free atoms' orbitals, made orthogonal by Löwdin's method, and our own script averages over energy, so counts and shares are approximate.", "A shell's centre is the mean energy of the middle 80% of its filled states, over all its element's atoms, and its marks are the means around their 10% and 90% points. Its count includes its share of the bonds, so a formally empty shell has one too.", "Energies are from the Fermi level, and states are counted down to −12 eV, or −17 for La 5d, Ga 4s and Ga 4p. A shell may have gaps between its marks, so its centre is a mean and needn't be a level. Weight in a distant band can pull a mark far out, and the centre too.", "Densities of states are of both spins, and are converged to about 5%, except beside narrow peaks and in dips. Those at the Fermi level are averaged over about 0.1 eV, so beside a steep edge they take in its tail.", "The rest of the states lies in shells that aren't named, such as most elements' outer s, or in no orbital, as between the atoms. Most metals' empty p shells aren't projected on, so their neighbours' counts and shares take in part of that weight.", "The d shell of La is wide enough to take in part of the neighbours' states, so its weight in the filled states and at the Fermi level can be too high.", "The f shell of La is empty in the free atom, so its count is mixed in from other states, and its weight in the filled states and at the Fermi level depends much on the projection."], "structure": {"cell": {"a": 4.441, "c": 7.044}, "sites": [["La", "1a", 0, 0, 0], ["Pd", "1b", 0, 0, 0.5], ["Ga", "1c", 0.5, 0.5, 0], ["Ga", "4i", 0, 0.5, 0.3085]], "relaxed_in": "r²SCAN", "starting_structure": "a calculated one from the Alexandria database"}, "values": {"filled_shells": {"La 5d": {"electrons_per_atom": 2.6, "centre_eV": -2.91, "lower_mark_eV": -6.9, "upper_mark_eV": -0.7}, "La 4f": {"electrons_per_atom": 0.2, "centre_eV": -1.4, "lower_mark_eV": -4.6, "upper_mark_eV": -0.1}, "Pd 4d": {"electrons_per_atom": 9.2, "centre_eV": -4.18, "lower_mark_eV": -5.9, "upper_mark_eV": -2.6}, "Ga 4s": {"electrons_per_atom": 1.2, "centre_eV": -6.12, "lower_mark_eV": -8.9, "upper_mark_eV": -2.1}, "Ga 4p": {"electrons_per_atom": 1.9, "centre_eV": -3.33, "lower_mark_eV": -8.4, "upper_mark_eV": -0.7}}, "states_at_the_fermi_level_per_eV_per_atom": 0.41, "mean_states_per_eV_per_atom_in_ranges_from_the_fermi_level": {"−1.5 to 0 eV": 0.39, "−0.3 to 0 eV": 0.34, "0 to 0.3 eV": 0.41, "0 to 1.5 eV": 0.4}, "shares_at_the_fermi_level_percent": {"Ga 4p": 55, "La 5d": 15, "Ga 4s": 14, "Pd 4d": 7, "La 4f": 6, "the rest": 3}, "states_at_the_fermi_level_per_eV_per_atom_of_its_element": {"La 5d": 0.44, "La 4f": 0.18, "Pd 4d": 0.2, "Ga 4s": 0.079, "Ga 4p": 0.31}}, "ground_state": {"method": "r²SCAN", "program": "our DFT code", "energy_above_hull_meV_per_atom": 119, "magnetic_order": "none"}, "notes_on_the_results": {"notes": ["Within 1.5 eV of the Fermi level the density of states, per eV and atom and averaged over about 0.1 eV, is highest (0.78) at −1.45 eV. It stays above half of that from −2.28 to −1.12 eV, which reaches beyond those 1.5 eV. Within 1.5 eV of the Fermi level it is lowest (0.28) at −0.35 eV."]}, "run_times": {"this_property": ["Our DFT code, r²SCAN single point with density of states (7 atoms, 320 k-points, 2,250-point k-mesh for the density of states): 41 s on 4 vCPUs (AMD EPYC)."]}}